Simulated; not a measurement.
{"formula": "Sb3O4F", "space_group": "P2_1/c", "property": "Seebeck coefficient against doping and temperature", "of": {"carriers": "holes"}, "method": {"name": "Boltzmann equation at a constant relaxation time, on r²SCAN's bands with spin–orbit coupling", "program": "The DFT code and BoltzTraP2 26.3.1", "known_error": "In our only tests with gaps over 1 eV in r²SCAN, on three oxides and TiCoSb, whose gaps reach 2.2 eV, it fell short of all 14 measured coefficients, typically by a third. Our checks add no k-points between the lines that a note describes, so a value can occasionally be off by several times what they show, above all where many bands cross near an edge, as in a supercell."}, "notes": ["Each mass is that of one parabolic band with as many holes and the same conductivity or Seebeck coefficient.", "The values without an axis are for grains of all orientations side by side. In so low a symmetry the axes are the conductivity's principal ones, which are found anew at each doping and temperature.", "While one sign of carrier conducts, the coefficient depends on how the relaxation time changes with energy, and not on its length. The second set of values has scattering in proportion to the density of states, which in doped crystals missed measurements by more, nearly always falling short, and sometimes had the wrong sign.", "The highest power factor is sought among the dopings of 10¹⁷ to 10²¹ per cm³ that give the coefficient the carriers' own sign, and leave the Fermi level within 0.5 eV of the gap.", "Doping only moves the Fermi level in the static crystal's bands, which is crude at 10²¹ per cm³. Phonon drag and polarons are left out, and whether the crystal can be so doped or so heated isn't calculated.", "The remaining notes are on the crystal's structure and ground state.", "The gap in r²SCAN is typically 20 to 30% too narrow, by our tests."], "values": {"net_doping_per_cm3": [1e+18, 1e+19, 1e+20, 1e+21], "seebeck_coefficient_microvolt_per_K": {"300 K": [562, 365, 180, 46], "600 K": [656, 458, 264, 108], "900 K": [719, 520, 325, 151]}, "seebeck_coefficient_with_scattering_by_density_of_states_microvolt_per_K": {"300 K": [506, 310, 131, -1], "600 K": [597, 399, 206, 37], "900 K": [651, 453, 257, 78]}, "seebeck_coefficient_by_axis_microvolt_per_K": {"best conducting": {"300 K": [569, 372, 183, 63], "600 K": [646, 448, 252, 124], "900 K": [734, 535, 340, 163]}, "second": {"300 K": [561, 365, 181, 24], "600 K": [669, 471, 278, 87], "900 K": [702, 504, 308, 134]}, "third": {"300 K": [533, 336, 152, 62], "600 K": [642, 444, 255, 121], "900 K": [716, 519, 325, 159]}}, "conductivity_over_relaxation_time_1e18_per_ohm_m_s": {"300 K": [0.015, 0.15, 1.4, 9.4], "600 K": [0.012, 0.12, 1.1, 8.5], "900 K": [0.0093, 0.093, 0.91, 7.3]}, "conductivity_over_relaxation_time_by_axis_1e18_per_ohm_m_s": {"best conducting": {"300 K": [0.022, 0.22, 2.1, 14], "600 K": [0.017, 0.17, 1.6, 13], "900 K": [0.014, 0.14, 1.3, 12]}, "second": {"300 K": [0.02, 0.2, 1.9, 12], "600 K": [0.016, 0.16, 1.6, 10], "900 K": [0.012, 0.12, 1.2, 8.8]}, "third": {"300 K": [0.0043, 0.042, 0.35, 1.9], "600 K": [0.0028, 0.028, 0.26, 1.8], "900 K": [0.0021, 0.021, 0.2, 1.6]}}, "fermi_level_below_the_valence_band_top_eV": {"300 K": [-0.11, -0.05, 0.03, 0.17], "600 K": [-0.27, -0.15, -0.03, 0.14], "900 K": [-0.47, -0.29, -0.11, 0.11]}, "conductivity_mass_in_electron_masses": {"300 K": [1.8, 1.8, 2.0, 3.0], "600 K": [2.4, 2.4, 2.5, 3.3], "900 K": [3.0, 3.0, 3.1, 3.8]}, "seebeck_mass_in_electron_masses": {"300 K": [1.7, 1.7, 1.7, 1.5], "600 K": [1.8, 1.8, 1.8, 2.0], "900 K": [1.9, 1.9, 1.9, 2.1]}, "highest_power_factor_over_relaxation_time_1e10_W_per_m_K2_s": {"300 K": 4.8, "600 K": 10, "900 K": 17}, "doping_at_that_power_factor_per_cm3": {"300 K": 1e+20, "600 K": 4e+20, "900 K": 9e+20}, "seebeck_coefficient_at_that_power_factor_microvolt_per_K": {"300 K": 155, "600 K": 157, "900 K": 156}, "gap_of_these_bands_eV": 3.3}, "structure": {"cell": {"a": 5.657, "b": 4.788, "c": 20.553, "beta": 94.27}, "sites": [["Sb", "4e", 0.1825, 0.0715, 0.0811], ["Sb", "4e", 0.2092, 0.0587, 0.7348], ["Sb", "4e", 0.3102, 0.5186, 0.9282], ["O", "4e", 0.1045, 0.1231, 0.6423], ["O", "4e", 0.0937, 0.6689, 0.7301], ["O", "4e", 0.1173, 0.6968, 0.4689], ["O", "4e", 0.3775, 0.1685, 0.5297], ["F", "4e", 0.3972, 0.6819, 0.3613]], "relaxed_in": "r²SCAN", "starting_structure": "a calculated one from the Materials Cloud three-dimensional crystals database, as copied in the data set Massive Atomic Diversity"}, "ground_state": {"method": "r²SCAN", "program": "dft", "energy_above_hull_meV_per_atom": 0, "magnetic_order": "none"}, "notes_on_the_results": {"notes": ["The bands have a gap of 3.30 eV, against a gap of 3.33 eV without spin–orbit coupling.", "The sums count the calculated bands' states within 1.2 eV of the band edges, with BoltzTraP2's limit on the Fermi function's argument (fd._FD_XMAX) set to 60. For the second set, our script finds the mean squared velocity at each energy in bins of 0.005 meV, on up to eight randomly shifted k-meshes.", "BoltzTraP2 interpolated the bands from 814 k-points that symmetry leaves distinct, and misses further points near the edges by about 1 meV. The crystal's lattice planes lie up to 20.5 Å apart, so each k-point near a band edge was put on a line of 16 across the zone, at right angles to those planes. As a check, the sums were repeated with lines of half as many, and with a Fourier series that is smoother from one line to the next, each time with other random shifts. That changes the given tables of Seebeck coefficients and conductivities by 5% or less, with a coefficient's size taken as at least 86 μV/K and at most 500."]}, "run_times": {"this_property": ["r²SCAN+SOC single point with band energies, 3 runs (32 atoms, 16 k-points): from 18 s (bands at 17 k-points) to 2.2 min (bands at 67 k-points) on 16 vCPUs, summing to 3.8 min.", "r²SCAN+SOC single point with band energies, 6 runs (32 atoms, 16 k-points): from 1.9 min to 5.5 min (both of those: bands at 121 k-points) on 16 vCPUs (Intel Xeon), summing to 19 min.", "BoltzTraP2, band interpolation and Boltzmann transport, 3 runs (32 atoms, 19 bands): from 23 s (414 irreducible k-points) to 86 s (814 irreducible k-points) on 4 vCPUs (Intel Xeon), summing to 3.0 min.", "Together these used 6.3 vCPU-hours."]}}